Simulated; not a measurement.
{"formula": "ScTaFeRu", "space_group": "F-43m", "property": "magnetic ordering temperature, exchange couplings and magnons", "method": {"name": "r²SCAN linear response, with a classical Monte Carlo", "program": "The DFT code and UppASD 6.0.2"}, "notes": ["The spins are turned slightly, with all the electrons free to relax, and the energy is mapped on E = −Σ J e·e over pairs of unit vectors, so a positive J favours parallel spins.", "The model leaves out anisotropy, which can hold a collinear order against a small gain.", "The Curie–Weiss temperature is much rougher than an ordering temperature, and can have the wrong sign where couplings compete.", "A coupling's neighbours are the number of such pairs that an atom of its first site has, on average.", "The values leave out spin–orbit coupling.", "The remaining notes are on the crystal's structure and ground state.", "r²SCAN puts the magnetic metals Cr, Fe and Co too low in energy beside many of their compounds, so one that has been made can seem unstable, most of all where that element is among its competing phases.", "r²SCAN can give a metal moments that are too large, or that the real one lacks, and can choose the wrong order."], "caution": "Some of these results are doubtful; see the notes after them.", "structure": {"cell": {"a": 6.237}, "sites": [["Sc", "4a", 0, 0, 0], ["Ta", "4b", 0.5, 0.5, 0.5], ["Fe", "4c", 0.25, 0.25, 0.25], ["Ru", "4d", 0.75, 0.75, 0.75]], "relaxed_in": "r²SCAN", "starting_structure": "a calculated one from the Alexandria database"}, "values": {"neel_temperature_K": null, "mean_field_temperature_K": null, "curie_weiss_temperature_K": -107, "model_keeps_the_order": false, "magnon_bandwidth_meV": null, "mean_spins_by_hirshfeld_partitioning_μB": {"Fe": 0.93}, "chief_couplings": [{"pair": "Fe–Fe", "distance_Å": 4.41, "neighbours": 4, "spins": "parallel", "J_meV": -5.66}, {"pair": "Fe–Fe", "distance_Å": 4.41, "neighbours": 8, "spins": "opposed", "J_meV": -3.68}, {"pair": "Fe–Fe", "distance_Å": 6.24, "neighbours": 6, "spins": "parallel", "J_meV": 4.5}, {"pair": "Fe–Fe", "distance_Å": 7.64, "neighbours": 8, "spins": "parallel", "J_meV": -0.24}, {"pair": "Fe–Fe", "distance_Å": 7.64, "neighbours": 16, "spins": "opposed", "J_meV": -0.04}, {"pair": "Fe–Fe", "distance_Å": 8.82, "neighbours": 4, "spins": "parallel", "J_meV": -0.38}, {"pair": "Fe–Fe", "distance_Å": 8.82, "neighbours": 8, "spins": "parallel", "J_meV": 0.34}, {"pair": "Fe–Fe", "distance_Å": 9.86, "neighbours": 8, "spins": "opposed", "J_meV": 0.22}, {"pair": "Fe–Fe", "distance_Å": 9.86, "neighbours": 8, "spins": "opposed", "J_meV": 0.13}, {"pair": "Fe–Fe", "distance_Å": 9.86, "neighbours": 8, "spins": "parallel", "J_meV": -0.07}]}, "ground_state": {"method": "r²SCAN", "program": "dft", "energy_above_hull_meV_per_atom": 89, "magnetic_order": "antiferromagnetic"}, "notes_on_the_results": {"notes": ["The state that began with all its spins parallel has lost its moments, and lies 9.5 meV per spin above this order in r²SCAN, which is far less than parallel spins do in the model. So its spins don't follow the model, and none of these values can be relied on.", "In this calculation it is a metal. The spins of Fe are given the atoms' own moments, by Hirshfeld's partitioning, since the DFT code's figure for the moment that turns with each is much smaller, or of the other sign. The magnons depend on that choice, and are rough.", "All of one atom's couplings add up to: Fe +28.9 meV. In such a sum each counts as positive where it favours this order. The model fades them out between 12 and 24 Å, and each sum is of the faded ones, though the chief couplings are given whole. Pairs that the crystal's symmetry relates have different couplings in this order, which no Heisenberg model on a rigid lattice would give. The couplings are therefore averaged, and then add up to: Fe +45.9 meV. In the model, parallel spins lie 37 meV per spin above this order, with the structure held.", "In the model this order is stable against every small turn, so no spiral, canting or other order lies lower. That is for the averaged couplings. With those that were calculated, a small turn lowers this order's energy markedly, so a canted state or another order may lie lower.", "In a classical Monte Carlo (UppASD) it orders at 127 K, against 177 K in mean field. Moments this small change their size as they turn, which the model leaves out, so the temperatures may be wrong by a factor of two or more. Couplings that oppose this order cancel 32% of those that favour it. The Monte Carlo's figure is sensitive to errors in that share.", "Magnons, by UppASD's linear spin-wave theory without anisotropy: their band is 154 meV wide, and long waves travel at 44 km/s. The higher magnons would be broadened by the electrons' spin flips. The model holds these small moments at a fixed size, so its magnons may be far off.", "Since the couplings that were calculated leave this order far from stable, neither its ordering temperatures nor its magnons count as values.", "The response is on a k-mesh of 864 points, with a smearing of 0.1 eV.", "A metal's distant couplings converge slowly. In our test on 142 metals of up to 16 atoms, by the force theorem, a k-mesh 1.5 times as fine, with the couplings faded out by 36 Å, changed the mean-field temperature by a median 1%. It changed those stiffnesses and magnon speeds that we would give as values by a median 3%, and one in ten by over 14%, and it reversed the order's stability against small turns in 9 of the metals."]}, "run_times": {"this_property": ["r²SCAN single point (8 atoms, 108 k-points, spin-polarised, light settings): 20 s on 4 vCPUs (Intel Xeon).", "r²SCAN single point with exchange couplings (8 atoms, 864 k-points, spin-polarised): 5.9 min on 16 vCPUs (Intel Xeon).", "UppASD, classical Heisenberg Monte Carlo temperature scan with the model's ground state and spin waves (2 spins and 958 couplings per cell, supercells of some thousands of spins): 7.8 min on 2 vCPUs (AMD EPYC).", "Together these used 1.8 vCPU-hours."]}}